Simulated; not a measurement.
{"formula": "Sc2ZnSe", "space_group": "Cmcm", "property": "electric field gradients and quadrupole couplings", "method": {"name": "r²SCAN", "program": "dft", "known_error": "In our tests on 74 crystals, 83 quadrupole couplings of various elements lay typically 10% from the measured ones, and within 25% four times in five, though small ones can be far off."}, "notes": ["The gradients are for atoms at rest. Vzz is the tensor's principal value of largest size. A coupling is the size of eQVzz/h, for the isotope's tabulated quadrupole moment Q (Stone, IAEA, INDC(NDS)-0833, 2021). A site's number counts its element's sites in the structure's order."], "caution": "Some of these results are doubtful; see the notes after them.", "structure": {"cell": {"a": 3.811, "b": 21.263, "c": 3.92}, "sites": [["Sc", "4c", 0, 0.0673, 0.25], ["Sc", "4c", 0, 0.3233, 0.25], ["Zn", "4c", 0, 0.4599, 0.25], ["Se", "4c", 0, 0.1929, 0.25]], "relaxed_in": "r²SCAN", "starting_structure": "a calculated one from the Alexandria database"}, "values": {"sites": {"Sc1": {"Vzz_1e21_V_per_m2": 0.39, "asymmetry": 0.02, "Vzz_axis": "along b (towards a neighbouring Se)", "isotope": "45Sc", "quadrupole_coupling_size_MHz": 2.08, "highest_NQR_line_MHz": 0.445}, "Sc2": {"Vzz_1e21_V_per_m2": -1.79, "asymmetry": 0.11, "Vzz_axis": "along b (along its bonds to Se and Zn)", "isotope": "45Sc", "quadrupole_coupling_size_MHz": 9.54, "highest_NQR_line_MHz": 2.04}, "Zn": {"Vzz_1e21_V_per_m2": -3.57, "asymmetry": 0.54, "isotope": "67Zn", "quadrupole_coupling_size_MHz": 10.5, "highest_NQR_line_MHz": 3.01}, "Se": {"Vzz_1e21_V_per_m2": -2.95, "asymmetry": 0.7}}}, "ground_state": {"method": "r²SCAN", "program": "dft", "energy_above_hull_meV_per_atom": 18, "magnetic_order": "none"}, "notes_on_the_results": {"notes": ["At Zn and Se, a coarser mesh of k-points may change the gradient by up to a quarter, or by 0.04 × 10²¹ V/m² where it is small."]}, "run_times": {"this_property": ["r²SCAN single point with electric field gradients, 2 runs (8 atoms): 16 s (1,280 k-points) and 31 s (2,700 k-points) on 16 vCPUs (AMD EPYC)."]}}